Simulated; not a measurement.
{"formula": "Sc6Sb5As", "space_group": "C2/m", "property": "electric field gradients and quadrupole couplings", "method": {"name": "r²SCAN", "program": "dft", "known_error": "In our tests on 74 crystals, 83 quadrupole couplings of various elements lay typically 10% from the measured ones, and within 25% four times in five, though small ones can be far off."}, "notes": ["The gradients are for atoms at rest. Vzz is the tensor's principal value of largest size. A coupling is the size of eQVzz/h, for the isotope's tabulated quadrupole moment Q (Stone, IAEA, INDC(NDS)-0833, 2021). A site's number counts its element's sites in the structure's order.", "Spin–orbit coupling is left out, which can move the gradients at and beside Sb. In our tests it moved some heavy elements' by next to nothing, and Bi's in Bi₂Se₃ by over half."], "caution": "Some of these results are doubtful; see the notes after them.", "structure": {"cell": {"a": 7.125, "b": 12.324, "c": 7.126, "beta": 109.48}, "sites": [["Sc", "4i", 0.2623, 0, 0.7462], ["Sc", "8j", 0.2401, 0.3399, 0.7409], ["Sb", "2a", 0, 0, 0], ["Sb", "4g", 0, 0.3286, 0], ["Sb", "4h", 0, 0.1656, 0.5], ["As", "2d", 0, 0.5, 0.5]], "relaxed_in": "r²SCAN", "starting_structure": "a calculated one from the Alexandria database"}, "values": {"sites": {"Sc1": {"Vzz_1e21_V_per_m2": 0.43, "asymmetry": 0.25, "isotope": "45Sc", "quadrupole_coupling_size_MHz": 2.29, "highest_NQR_line_MHz": 0.487}, "Sc2": {"Vzz_1e21_V_per_m2": 0.3, "asymmetry": 0.22, "isotope": "45Sc", "quadrupole_coupling_size_MHz": 1.6, "highest_NQR_line_MHz": 0.341}, "Sb1": {"Vzz_1e21_V_per_m2": 3.64, "asymmetry": 0.37, "isotope": "121Sb", "quadrupole_coupling_size_MHz": 47.8, "highest_NQR_line_MHz": 14.0}, "Sb2": {"Vzz_1e21_V_per_m2": -1.56, "asymmetry": 0.0, "isotope": "121Sb", "quadrupole_coupling_size_MHz": 20.5, "highest_NQR_line_MHz": 6.15}, "Sb3": {"Vzz_1e21_V_per_m2": 0.48, "asymmetry": 0.84, "isotope": "121Sb", "quadrupole_coupling_size_MHz": 6.35, "highest_NQR_line_MHz": 1.72}, "As": {"Vzz_1e21_V_per_m2": 0.62, "asymmetry": 0.23, "Vzz_axis": "towards a neighbouring Sc", "isotope": "75As", "quadrupole_coupling_size_MHz": 4.63, "highest_NQR_line_MHz": 2.34}}}, "ground_state": {"method": "r²SCAN", "program": "dft", "energy_above_hull_meV_per_atom": 16, "magnetic_order": "none"}, "notes_on_the_results": {"notes": ["By Löwdin's projections, As's p orbital along the axis of Vzz holds 1.40 electrons, and the two across it 1.40 each on average. These counts move charge from anions to cations, so they compare only between sites with like neighbours, and to about 0.03 electron. In our tests an imbalance of under 0.2 electron followed the gradient poorly.", "At Sc1, Sc2, Sb1, Sb2 and Sb3, a coarser mesh of k-points may change the gradient by up to a quarter, or by 0.04 × 10²¹ V/m² where it is small.", "Where the asymmetry is near 1, Vzz's sign and axis say little."]}, "run_times": {"this_property": ["r²SCAN single point with electric field gradients, 2 runs (12 atoms): 13 s (288 k-points) and 27 s (9×9×9 k-mesh) on 16 vCPUs (AMD EPYC).", "r²SCAN single point (12 atoms, 288 k-points): 22 s on 16 vCPUs (AMD EPYC).", "Together these used 17 vCPU-minutes."]}}